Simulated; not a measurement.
{"formula": "La2YMg3Ir2Pt", "space_group": "Amm2", "property": "orbital make-up of the electronic states", "method": {"name": "r²SCAN, with Löwdin's projections of the states", "program": "our DFT code", "known_error": "In our tests on 61 crystals, our DFT code and VASP agreed within 0.05 eV on a centre and 1 point on a share nine times in ten, but another choice of orbitals often changes a share by 10 to 60% of itself, and typically moves a centre by 0.1 eV, or by 0.3 for an early metal's d and 0.7 for a metal's p."}, "notes": ["Our DFT code projects the states on free atoms' orbitals, made orthogonal by Löwdin's method, and our own script averages over energy, so counts and shares are approximate.", "A shell's centre is the mean energy of the middle 80% of its filled states, over all its element's atoms, and its marks are the means around their 10% and 90% points. Its count includes its share of the bonds, so a formally empty shell has one too.", "Energies are from the Fermi level, and states are counted down to −12 eV, or −17 for La 5d and Y 4d. A shell may have gaps between its marks, so its centre is a mean and needn't be a level. Weight in a distant band can pull a mark far out, and the centre too.", "Densities of states are of both spins, and are converged to about 5%, except beside narrow peaks and in dips. Those at the Fermi level are averaged over about 0.1 eV, so beside a steep edge they take in its tail.", "The rest of the states lies in shells that aren't named, such as most elements' outer s, or in no orbital, as between the atoms. Most metals' empty p shells aren't projected on, so their neighbours' counts and shares take in part of that weight.", "The d shells of La and Y are wide enough to take in part of the neighbours' states, so their weight in the filled states and at the Fermi level can be too high.", "The f shell of La is empty in the free atom, so its count is mixed in from other states, and its weight in the filled states and at the Fermi level depends much on the projection.", "These states are calculated without spin–orbit coupling, which would split Ir 5d and Pt 5d."], "values": {"filled_shells": {"La 5d": {"electrons_per_atom": 2.4, "centre_eV": -2.52, "lower_mark_eV": -4.3, "upper_mark_eV": -0.4}, "La 4f": {"electrons_per_atom": 0.2, "centre_eV": -1.91, "lower_mark_eV": -3.3, "upper_mark_eV": -0.3}, "Y 4d": {"electrons_per_atom": 2.1, "centre_eV": -2.47, "lower_mark_eV": -4.2, "upper_mark_eV": -0.4}, "Ir 5d": {"electrons_per_atom": 8.3, "centre_eV": -2.39, "lower_mark_eV": -3.2, "upper_mark_eV": -1.5}, "Pt 5d": {"electrons_per_atom": 9.3, "centre_eV": -3.48, "lower_mark_eV": -4.2, "upper_mark_eV": -2.6}}, "states_at_the_fermi_level_per_eV_per_atom": 0.51, "mean_states_per_eV_per_atom_in_ranges_from_the_fermi_level": {"−1.5 to 0 eV": 0.43, "−0.3 to 0 eV": 0.5, "0 to 0.3 eV": 0.61, "0 to 1.5 eV": 0.65}, "shares_at_the_fermi_level_percent": {"La 5d": 34, "Y 4d": 15, "Ir 5d": 12, "La 4f": 4, "Pt 5d": 2, "the rest": 33}, "states_at_the_fermi_level_per_eV_per_atom_of_its_element": {"La 5d": 0.77, "La 4f": 0.083, "Y 4d": 0.7, "Ir 5d": 0.27, "Pt 5d": 0.11}}, "structure": {"cell": {"a": 4.107, "b": 13.022, "c": 7.41}, "sites": [["La", "4d", 0, 0.2106, 0], ["Y", "2a", 0, 0, 0.3742], ["Mg", "2b", 0.5, 0, 0.0334], ["Mg", "4e", 0.5, 0.1169, 0.6641], ["Ir", "4e", 0.5, 0.1627, 0.2861], ["Pt", "2a", 0, 0, 0.7803]], "relaxed_in": "r²SCAN", "starting_structure": "a calculated one from the Open Quantum Materials Database"}, "ground_state": {"method": "r²SCAN", "program": "our DFT code", "energy_above_hull_meV_per_atom": 0, "magnetic_order": "none"}, "notes_on_the_results": {"notes": ["Within 1.5 eV of the Fermi level the density of states, per eV and atom and averaged over about 0.1 eV, is highest (0.77) at +0.55 eV. Within 1.5 eV of the Fermi level it is lowest (0.30) at −0.70 eV."]}, "run_times": {"this_property": ["Our DFT code, r²SCAN single point with density of states (9 atoms, 324 k-points, 1,600-point k-mesh for the density of states): 45 s on 16 vCPUs (AMD EPYC)."]}}